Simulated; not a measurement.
{"material": "amorphous Si₇₅Al₂₅ oxide", "family": "silicate glasses and oxynitrides", "design": {"base": "Si", "second": "Al", "second_percent": 25, "third": null, "third_percent": 0, "fourth": null, "fourth_percent": 0, "nitrogen": 0}, "nominal_atomic_percent": {"Al": 8.7, "O": 65.22, "Si": 26.09}, "method": "One cell of this glass, which learned potentials quenched from the melt and DFT then relaxed. One cell's values scatter about the glass's. Springs kept the hot anions from pairing. So fast a quench leaves more disorder than a real glass has, and the composition may really crystallise or unmix. VASP then calculated the cells in r²SCAN+rVV10 at one k-point, without spin. A cell counts as relaxed if no force is over 0.15 eV/Å. A learned potential proposes how the ions follow a strain or a field, and directions in which it slides are pinned. That can leave one cell's modulus a fifth too high. The moduli are Voigt's averages, an upper bound. Neighbours are counted within 1.32 times the cation's usual distance to its three nearest anions, and their means are over the cations. The mean bond length averages each kind of bond's median. The formation energy is from the elements' crystals and molecules, whose runs had their own cutoff and k-meshes, with no correction. The electrons' responses are plain r²SCAN's. The spectrum is of independent electrons on a finer mesh, with the empty bands raised by HSE06's shift. Tauc's line is fitted where α is 30,000 to 200,000 per cm, and no gap is given where it ends well below the cells' lowest transitions. The index is at 633 nm, from ε∞ in a finite field, with that spectrum's dispersion.", "check_against_measurements": {"summary": "Against measurements on dense films and bulk glasses of oxides and oxynitrides, this method's mean error, and its root-mean-square error in a change, were: density 1% low and 5% (45 cases); Young's modulus 18% low and 21% (29 cases); index 1% high and 3% (34 cases); dielectric constant κ 3% low and 37% (76 cases); Tauc gap 13% low and 23% (31 cases, and 1 with no value). Over amorphous materials of all sorts, they were 1% high and 2% for 50 bond lengths, and 1% high and 13% for 53 coordination numbers. No formation energy or thermal conductivity was compared.", "properties": {"density": {"bar": "met", "least_change_taken_as_resolved": "12%"}, "Young's modulus": {"bar": "missed, with an error in a change of 21% (23% among films), against a bar of 11% and 64% for predicting no change", "least_change_taken_as_resolved": "26%"}, "refractive index": {"bar": "missed, with an error in a change of 4.1% among films, against a bar of 3.5% and 19% for predicting no change", "least_change_taken_as_resolved": "7%"}, "dielectric constant κ": {"bar": "missed, with an error in a change of 37% (45% among films), against a bar of 15% and 90% for predicting no change", "least_change_taken_as_resolved": "57%"}, "Tauc gap": {"bar": "missed, with an error in a change of 23%, against a bar of 9% and 39% for predicting no change", "least_change_taken_as_resolved": "26%"}, "mean bond length": {"bar": "missed, with an error in a change of 2.7% among films, against a bar of 2% and 22% for predicting no change", "least_change_taken_as_resolved": "4%"}, "mean coordination number": {"bar": "missed, with an error in a change of 13% (15% among films), against a bar of 10% and 69% for predicting no change", "least_change_taken_as_resolved": "17%"}}}, "atoms_in_the_cell": {"Al": 8, "O": 64, "Si": 26}, "density_g_per_cm3": 2.236, "youngs_modulus_gpa": 69.989, "mean_coordination": 3.971, "mean_bond_length_angstrom": 1.644, "formation_energy_ev_per_atom": -2.991, "bulk_modulus_gpa": 38.215, "shear_modulus_gpa": 29.29, "failures": [], "structure_from_the_learned_potential": {"cubic_cell_side_angstrom": 11.372, "positions_angstrom": {"Al": [[9.462, 10.978, 11.067], [7.419, 7.507, 7.253], [3.171, 6.016, 6.866], [1.97, 3.734, 6.44], [9.873, 6.968, 0.767], [3.023, 7.291, 9.739], [10.401, 3.063, 2.254], [2.696, 0.914, 7.446]], "O": [[6.967, 6.0, 7.963], [2.6, 8.926, 10.146], [3.684, 11.331, 10.624], [9.563, 7.408, 10.516], [1.337, 2.134, 7.0], [10.494, 8.84, 6.047], [5.569, 0.91, 0.748], [6.909, 7.853, 10.278], [8.616, 3.559, 9.924], [8.85, 8.162, 8.16], [10.047, 1.701, 3.185], [4.147, 10.025, 8.332], [11.078, 11.164, 10.307], [6.352, 6.235, 0.902], [7.07, 1.451, 2.801], [2.352, 8.329, 1.684], [1.922, 11.134, 8.715], [9.46, 10.248, 1.299], [10.911, 10.938, 4.536], [8.356, 0.306, 4.704], [11.282, 7.448, 1.54], [7.298, 3.026, 0.723], [5.489, 6.751, 4.999], [3.822, 2.07, 8.097], [5.09, 3.088, 2.132], [3.333, 0.308, 5.977], [11.089, 6.841, 7.603], [8.776, 4.166, 7.44], [6.165, 8.605, 7.609], [4.24, 8.938, 5.891], [1.539, 6.419, 9.648], [8.971, 5.566, 1.287], [3.735, 4.26, 6.735], [3.583, 1.704, 3.804], [3.833, 10.507, 1.791], [8.298, 7.899, 1.642], [10.31, 1.822, 5.742], [1.672, 6.242, 3.114], [4.466, 6.658, 10.425], [0.004, 4.3, 2.8], [4.248, 8.363, 3.363], [6.124, 3.543, 7.828], [4.99, 8.458, 0.799], [3.671, 7.375, 7.96], [10.857, 4.794, 9.125], [11.13, 0.112, 7.54], [7.349, 5.94, 3.333], [5.624, 0.037, 4.482], [9.458, 8.952, 3.653], [1.546, 4.147, 4.879], [10.462, 2.439, 8.347], [6.997, 4.72, 5.626], [0.682, 8.609, 3.815], [8.584, 1.068, 10.935], [11.326, 9.186, 8.557], [8.58, 9.887, 10.057], [7.954, 7.202, 5.638], [5.145, 2.209, 5.818], [2.604, 3.865, 2.527], [1.616, 5.174, 7.442], [10.005, 2.968, 0.638], [3.009, 6.762, 5.341], [3.098, 1.598, 1.253], [7.268, 10.133, 2.852]], "Si": [[4.204, 7.711, 4.819], [6.992, 6.167, 4.875], [3.573, 2.602, 2.452], [4.045, 0.371, 0.771], [4.612, 8.749, 7.44], [8.424, 8.34, 9.891], [5.685, 7.297, 11.237], [4.773, 2.991, 7.173], [1.131, 7.655, 2.54], [8.639, 2.615, 11.25], [9.648, 3.783, 8.737], [9.888, 0.833, 4.502], [7.061, 0.127, 3.724], [10.766, 9.317, 4.507], [0.551, 5.841, 8.551], [6.276, 2.129, 1.569], [7.662, 6.316, 1.823], [1.452, 4.663, 3.359], [11.077, 1.652, 7.119], [3.86, 8.889, 1.885], [4.418, 0.998, 5.002], [3.144, 10.28, 9.57], [10.439, 8.293, 7.546], [7.224, 4.605, 7.241], [8.626, 9.388, 2.341], [0.23, 10.734, 8.895]]}}, "structure_relaxed_by_dft": {"cubic_cell_side_angstrom": 11.352, "positions_angstrom": {"Al": [[9.435, 10.966, 11.047], [7.405, 7.504, 7.227], [3.156, 6.01, 6.846], [1.964, 3.723, 6.443], [9.859, 6.96, 0.764], [3.024, 7.276, 9.718], [10.388, 3.044, 2.238], [2.676, 0.912, 7.442]], "O": [[6.935, 6.003, 7.938], [2.606, 8.907, 10.133], [3.686, 11.315, 10.602], [9.556, 7.394, 10.49], [1.321, 2.129, 6.995], [10.478, 8.827, 6.032], [5.575, 0.922, 0.749], [6.905, 7.843, 10.256], [8.586, 3.567, 9.917], [8.836, 8.142, 8.138], [10.008, 1.694, 3.171], [4.134, 10.019, 8.308], [11.056, 11.146, 10.311], [6.348, 6.207, 0.887], [7.047, 1.435, 2.824], [2.357, 8.317, 1.673], [1.909, 11.114, 8.71], [9.423, 10.231, 1.289], [10.9, 10.925, 4.521], [8.341, 0.282, 4.713], [11.258, 7.46, 1.537], [7.316, 3.033, 0.769], [5.489, 6.748, 4.997], [3.803, 2.065, 8.082], [5.088, 3.095, 2.142], [3.3, 0.303, 5.97], [11.074, 6.824, 7.581], [8.766, 4.189, 7.434], [6.156, 8.605, 7.58], [4.224, 8.938, 5.864], [1.535, 6.418, 9.637], [8.973, 5.543, 1.274], [3.731, 4.259, 6.73], [3.581, 1.681, 3.784], [3.844, 10.497, 1.782], [8.287, 7.871, 1.636], [10.281, 1.821, 5.735], [1.658, 6.235, 3.104], [4.466, 6.638, 10.394], [11.348, 4.279, 2.805], [4.264, 8.344, 3.341], [6.122, 3.526, 7.82], [4.995, 8.442, 0.786], [3.664, 7.371, 7.935], [10.833, 4.794, 9.127], [11.093, 0.11, 7.542], [7.336, 5.912, 3.318], [5.606, 0.01, 4.501], [9.447, 8.934, 3.64], [1.545, 4.15, 4.885], [10.427, 2.44, 8.34], [6.983, 4.702, 5.614], [0.698, 8.604, 3.811], [8.55, 1.071, 10.908], [11.31, 9.166, 8.547], [8.578, 9.875, 10.017], [7.954, 7.179, 5.62], [5.125, 2.202, 5.804], [2.601, 3.864, 2.535], [1.612, 5.163, 7.437], [10.017, 2.949, 0.618], [3.002, 6.753, 5.321], [3.098, 1.611, 1.236], [7.241, 10.094, 2.859]], "Si": [[4.2, 7.701, 4.8], [6.984, 6.147, 4.86], [3.568, 2.602, 2.448], [4.05, 0.383, 0.764], [4.6, 8.745, 7.412], [8.417, 8.326, 9.863], [5.683, 7.276, 11.207], [4.765, 2.985, 7.165], [1.134, 7.652, 2.532], [8.629, 2.615, 11.236], [9.625, 3.788, 8.735], [9.865, 0.831, 4.496], [7.039, 0.105, 3.739], [10.755, 9.304, 4.495], [0.549, 5.831, 8.544], [6.276, 2.132, 1.589], [7.656, 6.282, 1.809], [1.444, 4.658, 3.363], [11.044, 1.65, 7.115], [3.865, 8.879, 1.87], [4.396, 0.982, 4.999], [3.139, 10.264, 9.555], [10.424, 8.277, 7.53], [7.207, 4.6, 7.231], [8.603, 9.364, 2.335], [0.224, 10.714, 8.895]]}}, "run_times": ["melt and quench on the learned potential PET-MAD-S 1.6, 6 runs (98 to 103 atoms): 2,923 to 7,748 s each on 4 vCPUs (AMD EPYC, Intel Xeon).", "r²SCAN+rVV10 relaxation in VASP, 6 runs (98 to 103 atoms): 267 to 566 s each on 16 vCPUs (AMD EPYC, Intel Xeon).", "r²SCAN response to a field in VASP, 4 runs (98 to 103 atoms): 607 to 1,367 s each on 16 vCPUs (AMD EPYC, Intel Xeon).", "r²SCAN+rVV10 force constants in VASP, 4 runs (98 to 103 atoms): 367 to 685 s each on 16 vCPUs (AMD EPYC, Intel Xeon).", "r²SCAN+rVV10 elastic constants in VASP, 6 runs (98 to 103 atoms): 720 to 967 s each on 16 vCPUs (AMD EPYC, Intel Xeon).", "HSE06 levels in VASP, 4 runs (98 to 103 atoms): 103 to 163 s each on 16 vCPUs (AMD EPYC, Intel Xeon).", "r²SCAN optical spectrum in VASP, 4 runs (98 to 103 atoms): 388 to 460 s each on 16 vCPUs (Intel Xeon).", "r²SCAN response to a field in VASP (again, by damped steps, as the Born charges had missed their sum rule), 3 runs (98 to 103 atoms): 892 to 2,773 s each on 16 vCPUs (AMD EPYC, Intel Xeon)."]}